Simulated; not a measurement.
{"material": "amorphous SiO₂/largely crystalline HfO₂ with an oxide layer of U", "family": "dipole layers between amorphous silica and largely crystalline hafnia", "design": {"dopant": "U", "codopant": null, "share": 50}, "added_cations_1e14_per_cm2": {"U": 7.26}, "method": "Learned potentials made this structure. NEP89 quenched the two films, and PET-MAD relaxed them, and then, with every mass set to 25 u, melted the middle of the stack at 5000 K, held it at 3200 K for 4.5 ps, cooled it to 1400 K in 9 ps and then to 100 K, and relaxed it. r²SCAN at 500 eV (PAW, Γ point, dipole correction) then relaxed it for up to 12 steps, towards 0.12 eV/Å. Atoms tagged 0 stayed where the potentials put them, and those tagged 2 moved as one body. The undoped stacks' and crystalline oxides' values were calculated beforehand in the DFT code, with the same PAW files. A threshold shift is the vacuum step of a blank, which is the same stack with a layer of HfO₂, less this stack's.", "check_against_measurements": "This method missed its check: for six elements, differences between mean shifts were 0.32 V off, where 0.25 was allowed and predicting no change gives 0.44. That supports a large change's direction, and not its size. The other quantities are unchecked. No measured shift was compared for U.", "limits": "There is no silicon channel, gate metal or fixed charge, and the layer was put at the interface by hand. The potentials have no explicit long-range electrostatics. PET-MAD's energies favour large dipoles more than r²SCAN's do, so it probably exaggerates differences between layers. The slab's free faces can set its gap. The melt's height is fixed by an assumed volume for each oxide, which the added thickness mostly repeats.", "note": "This is one small glass. Its step scatters from glass to glass by 0.6 to 1.2 V, depending on the layer, so only the mean of many is a prediction. A state's shares are as the DFT code divides it among the atoms, and another division would give other shares.", "zero_of_the_shifts": "The blank only adds HfO₂ to HfO₂, which should shift nothing, yet its vacuum step lies 0.26 ± 0.05 V from that of the stack with no layer, for an unknown cause. So the zero of these shifts is unsure by about that much, and those from the blank were mostly more negative than the measured ones.", "threshold_shift_of_all_cells_V": {"mean": -0.264, "standard_error": 0.067, "cells": 119, "mean_from_the_stack_with_no_layer": -0.005}, "r2SCAN": {"vacuum_step_hafnia_less_silica_eV": -2.019, "slab_gap_eV": 1.595, "highest_filled_state_shares": {"O": 0.96, "Si": 0.03, "Hf": 0.01, "U": 0.0}, "lowest_empty_state_shares": {"O": 0.1, "Si": 0.0, "Hf": 0.0, "U": 0.89}, "threshold_shift_V": 1.043, "largest_force_left_eV_per_angstrom": 0.799, "dopants": {"U": {"effective_coordination_number": 5.0, "oxygen_bond_angstrom": 2.044, "share_of_its_oxygens_on_Si": 0.03, "share_of_its_oxygens_on_Hf": 0.67}}, "Si_O_Si_bridges": 43, "oxygens_on_one_Si": 10, "O_O_bonds": 0}, "structure_from_the_learned_potentials": {"cell_angstrom": [10.5, 10.5, 31.0], "elements": "O O O O O O Si O Si Si Si O O O O O Si Si Si O O O O O O Si Si Si O O O Si O O O O Si O O O O Si O O O O Si Si O O Si Si O O Si O O O O O Si Si Si Si O O O Si O O O Si O O Hf O O Hf O Hf O O O Hf O Hf O O O O Hf O Hf Hf Hf Hf O O O O O O Hf O O O Hf O Hf O O O O Hf O O Hf Hf O O O Hf O O Hf O Hf O O O Hf Hf O O O Hf Hf O O O O Hf O O O O U O O O U O O U O O O O O O U O O U O O O U U O O O O O U O", "tags": "10111001101101000101001001100010000101111001000010001111001111100101010121112212222122111221211121121122211112112222121221122112211122122111222111111111111111111111111111111111", "positions_angstrom": [[3.856, 2.086, 12.79], [5.072, 6.774, 6.682], [5.672, 5.669, 9.993], [8.632, 4.316, 12.0], [2.164, 8.691, 11.51], [7.881, 7.636, 6.345], [1.552, 8.604, 6.687], [5.644, 8.16, 10.904], [4.06, 5.306, 10.009], [4.148, 9.952, 6.52], [7.549, 0.46, 11.702], [3.448, 6.571, 10.825], [2.979, 3.093, 6.589], [1.667, 3.468, 13.48], [3.766, 5.393, 8.412], [9.77, 1.144, 8.776], [4.413, 2.364, 6.821], [5.75, 8.9, 12.315], [8.202, 1.289, 9.18], [3.403, 3.985, 10.65], [1.189, 4.68, 8.171], [5.832, 3.13, 6.513], [1.428, 0.802, 12.345], [2.469, 7.542, 7.552], [9.342, 5.638, 5.624], [2.02, 7.09, 11.332], [4.637, 1.009, 11.959], [9.357, 4.074, 6.07], [6.7, 7.83, 8.536], [0.802, 9.751, 7.551], [0.962, 6.582, 10.202], [0.252, 5.694, 9.032], [4.373, 0.968, 5.972], [9.897, 6.681, 8.031], [2.63, 5.498, 6.089], [7.809, 6.721, 10.957], [3.447, 0.871, 8.974], [6.199, 1.382, 11.761], [0.506, 9.967, 10.186], [4.908, 9.926, 20.406], [8.859, 6.43, 13.509], [7.42, 2.819, 6.792], [1.883, 1.278, 8.79], [3.96, 5.737, 13.634], [0.444, 3.66, 5.982], [4.423, 2.023, 8.409], [1.805, 4.212, 6.714], [0.62, 0.262, 8.79], [7.204, 9.566, 12.474], [3.784, 10.035, 8.112], [9.432, 7.019, 6.491], [6.34, 7.835, 6.959], [4.602, 9.995, 12.568], [9.618, 4.827, 9.728], [6.496, 7.078, 10.025], [1.675, 6.588, 12.856], [8.34, 2.939, 5.384], [7.462, 1.465, 7.726], [1.862, 5.581, 15.297], [3.731, 0.852, 10.562], [2.601, 6.497, 14.2], [8.005, 5.764, 12.292], [5.456, 6.254, 13.85], [3.541, 6.37, 7.137], [8.438, 3.956, 7.468], [7.67, 0.087, 10.096], [2.795, 9.296, 5.814], [9.372, 3.598, 10.734], [5.598, 9.187, 6.394], [8.873, 1.069, 12.325], [0.24, 7.899, 5.948], [1.025, 9.826, 11.718], [7.706, 2.993, 23.597], [9.196, 6.127, 19.931], [2.202, 2.747, 11.779], [8.257, 7.264, 16.707], [7.705, 9.994, 23.598], [3.867, 1.239, 24.095], [6.377, 1.505, 21.88], [1.202, 6.488, 25.19], [7.749, 1.241, 25.555], [10.234, 6.49, 23.796], [10.233, 2.99, 23.798], [2.633, 3.0, 21.334], [2.496, 4.739, 25.566], [1.202, 2.988, 25.19], [3.737, 8.26, 22.077], [7.963, 4.899, 15.946], [5.845, 1.217, 18.439], [7.749, 4.741, 25.553], [6.456, 2.988, 25.184], [5.575, 4.323, 17.688], [9.119, 4.74, 24.082], [2.867, 9.877, 21.084], [5.44, 4.442, 19.708], [7.896, 2.728, 21.54], [0.056, 1.239, 25.61], [7.149, 3.422, 19.894], [9.778, 1.078, 17.86], [5.31, 1.238, 25.616], [8.049, 10.247, 20.407], [6.271, 5.142, 21.606], [1.202, 9.988, 25.19], [0.055, 4.74, 25.612], [2.456, 6.492, 23.609], [9.066, 3.586, 18.023], [1.778, 3.52, 15.396], [8.87, 4.581, 21.983], [6.495, 10.097, 21.625], [10.232, 9.988, 23.799], [3.031, 8.351, 19.698], [1.376, 3.306, 17.665], [4.98, 9.989, 23.803], [6.456, 6.488, 25.184], [2.496, 1.242, 25.567], [5.309, 8.238, 25.615], [5.004, 7.976, 19.53], [9.119, 1.239, 24.083], [4.767, 10.436, 15.981], [2.454, 2.993, 23.607], [7.707, 6.493, 23.597], [6.656, 6.006, 17.144], [0.85, 1.645, 15.597], [2.497, 8.241, 25.564], [3.868, 8.238, 24.093], [1.422, 5.932, 20.033], [2.741, 6.657, 21.324], [5.309, 4.739, 25.615], [7.748, 8.24, 25.552], [9.817, 8.795, 19.169], [4.762, 8.553, 15.692], [10.197, 0.707, 13.768], [0.055, 8.238, 25.612], [4.98, 2.989, 23.803], [6.498, 5.512, 12.922], [6.456, 9.988, 25.185], [9.12, 8.239, 24.082], [5.654, 6.427, 15.442], [0.819, 3.329, 20.393], [8.977, 8.18, 21.961], [4.98, 6.488, 23.801], [3.867, 4.738, 24.094], [2.454, 9.995, 23.608], [3.298, 4.765, 22.002], [10.3, 4.159, 15.519], [0.789, 9.635, 17.18], [8.769, 2.804, 16.257], [8.217, 2.638, 10.077], [5.229, 7.813, 17.504], [0.315, 2.978, 11.062], [1.212, 1.127, 17.839], [7.55, 9.676, 17.419], [6.427, 7.991, 21.121], [9.954, 9.757, 20.918], [9.268, 10.322, 15.325], [4.259, 6.183, 20.106], [1.097, 8.76, 21.507], [0.01, 5.918, 17.557], [8.867, 2.314, 14.472], [1.26, 0.403, 20.036], [4.957, 1.917, 17.076], [10.468, 7.839, 15.475], [3.368, 1.229, 21.916], [9.667, 6.18, 15.465], [6.846, 2.232, 16.17], [3.074, 0.924, 17.951], [10.469, 9.426, 12.871], [9.304, 9.35, 17.122], [0.232, 4.71, 19.025], [3.716, 2.821, 15.911], [6.603, 6.276, 19.156], [9.313, 1.302, 21.953], [5.549, 7.92, 13.621], [3.086, 7.876, 14.941], [7.774, 6.323, 21.232], [3.873, 3.2, 19.833]]}, "structure_after_r2SCAN": {"cell_angstrom": [10.5, 10.5, 31.0], "elements": "O O O O O O Si O Si Si Si O O O O O Si Si Si O O O O O O Si Si Si O O O Si O O O O Si O O O O Si O O O O Si Si O O Si Si O O Si O O O O O Si Si Si Si O O O Si O O O Si O O Hf O O Hf O Hf O O O Hf O Hf O O O O Hf O Hf Hf Hf Hf O O O O O O Hf O O O Hf O Hf O O O O Hf O O Hf Hf O O O Hf O O Hf O Hf O O O Hf Hf O O O Hf Hf O O O O Hf O O O O U O O O U O O U O O O O O O U O O U O O O U U O O O O O U O", "tags": "10111001101101000101001001100010000101111001000010001111001111100101010121112212222122111221211121121122211112112222121221122112211122122111222111111111111111111111111111111111", "positions_angstrom": [[3.816, 2.053, 12.792], [5.072, 6.774, 6.682], [5.667, 5.627, 9.974], [8.598, 4.291, 11.997], [2.222, 8.63, 11.482], [7.881, 7.636, 6.345], [1.552, 8.604, 6.687], [5.55, 8.148, 10.818], [4.061, 5.241, 9.996], [4.148, 9.952, 6.52], [7.48, 0.36, 11.626], [3.456, 6.45, 10.901], [2.979, 3.093, 6.589], [1.604, 3.4, 13.376], [3.766, 5.393, 8.412], [9.77, 1.144, 8.776], [4.413, 2.364, 6.821], [5.653, 8.832, 12.255], [8.202, 1.289, 9.18], [3.398, 3.895, 10.587], [1.189, 4.68, 8.171], [5.832, 3.13, 6.513], [1.374, 0.716, 12.307], [2.469, 7.542, 7.552], [9.342, 5.638, 5.624], [2.027, 7.031, 11.326], [4.605, 0.974, 11.971], [9.357, 4.074, 6.07], [6.7, 7.83, 8.536], [0.802, 9.751, 7.551], [0.986, 6.574, 10.178], [0.252, 5.694, 9.032], [4.373, 0.968, 5.972], [9.897, 6.681, 8.031], [2.63, 5.498, 6.089], [7.73, 6.707, 10.986], [3.447, 0.871, 8.974], [6.167, 1.318, 11.749], [0.532, 9.907, 10.15], [4.367, 9.54, 20.232], [8.648, 6.348, 13.564], [7.42, 2.819, 6.792], [1.883, 1.278, 8.79], [3.809, 5.532, 13.658], [0.444, 3.66, 5.982], [4.423, 2.023, 8.409], [1.805, 4.212, 6.714], [0.62, 0.262, 8.79], [7.125, 9.478, 12.416], [3.784, 10.035, 8.112], [9.432, 7.019, 6.491], [6.34, 7.835, 6.959], [4.552, 9.959, 12.571], [9.62, 4.833, 9.743], [6.453, 7.058, 9.995], [1.591, 6.537, 12.827], [8.34, 2.939, 5.384], [7.462, 1.465, 7.726], [1.568, 5.425, 15.198], [3.693, 0.84, 10.571], [2.466, 6.345, 14.189], [7.874, 5.695, 12.275], [5.294, 6.134, 13.75], [3.541, 6.37, 7.137], [8.438, 3.956, 7.468], [7.611, 0.054, 10.02], [2.795, 9.296, 5.814], [9.348, 3.594, 10.72], [5.598, 9.187, 6.394], [8.854, 0.947, 12.168], [0.24, 7.899, 5.948], [1.052, 9.732, 11.665], [7.203, 2.595, 23.38], [8.723, 5.777, 19.66], [2.183, 2.648, 11.685], [8.107, 6.928, 16.733], [7.202, 9.596, 23.38], [3.364, 0.841, 23.877], [5.848, 1.126, 21.686], [0.699, 6.09, 24.972], [7.247, 0.843, 25.337], [9.731, 6.092, 23.578], [9.73, 2.592, 23.58], [2.236, 2.592, 21.096], [1.994, 4.341, 25.348], [0.699, 2.59, 24.972], [3.186, 7.88, 21.856], [7.634, 4.616, 15.883], [5.417, 0.707, 18.271], [7.246, 4.343, 25.335], [5.954, 2.59, 24.967], [5.189, 4.139, 17.511], [8.616, 4.342, 23.864], [2.29, 9.486, 20.81], [4.99, 4.114, 19.504], [7.341, 2.385, 21.314], [-0.447, 0.841, 25.393], [6.622, 2.958, 19.618], [9.162, 0.779, 17.45], [4.807, 0.84, 25.398], [7.457, 9.77, 20.275], [5.858, 4.641, 21.404], [0.7, 9.59, 24.973], [-0.448, 4.342, 25.394], [1.953, 6.094, 23.391], [8.678, 3.371, 18.007], [1.492, 3.322, 15.256], [8.414, 4.216, 21.717], [5.872, 9.724, 21.528], [9.729, 9.59, 23.581], [2.503, 7.956, 19.487], [0.865, 2.975, 17.498], [4.477, 9.591, 23.585], [5.953, 6.09, 24.966], [1.994, 0.844, 25.349], [4.806, 7.84, 25.398], [4.499, 7.618, 19.404], [8.617, 0.841, 23.865], [4.287, 10.331, 15.904], [1.952, 2.595, 23.389], [7.204, 6.095, 23.38], [6.361, 5.747, 17.056], [0.54, 1.45, 15.328], [1.994, 7.843, 25.346], [3.366, 7.84, 23.875], [0.824, 5.571, 20.042], [2.298, 6.209, 21.168], [4.806, 4.341, 25.398], [7.246, 7.842, 25.334], [9.129, 8.664, 18.744], [4.725, 8.465, 15.653], [10.087, 0.52, 13.633], [-0.448, 7.84, 25.394], [4.478, 2.591, 23.585], [6.351, 5.381, 12.839], [5.954, 9.59, 24.967], [8.617, 7.841, 23.864], [5.579, 6.334, 15.327], [0.452, 2.861, 20.19], [8.478, 7.754, 21.71], [4.478, 6.09, 23.583], [3.364, 4.34, 23.876], [1.952, 9.597, 23.39], [2.9, 4.345, 21.791], [9.945, 3.911, 15.25], [0.419, 9.548, 17.036], [8.34, 2.597, 16.1], [8.192, 2.634, 10.073], [4.905, 7.557, 17.444], [0.275, 2.935, 11.052], [0.706, 0.858, 17.62], [6.804, 9.144, 16.296], [5.883, 7.599, 21.065], [9.38, 9.428, 20.676], [8.966, 9.976, 14.989], [3.768, 5.793, 19.899], [0.482, 8.459, 21.296], [-0.149, 5.572, 17.394], [8.437, 1.984, 14.37], [0.627, -0.011, 19.843], [4.493, 1.612, 17.06], [10.158, 7.685, 15.437], [2.866, 0.806, 21.676], [9.571, 5.924, 15.409], [6.473, 1.977, 16.181], [2.578, 0.676, 17.958], [10.482, 9.271, 12.789], [8.726, 9.089, 16.73], [-0.275, 4.359, 18.956], [3.325, 2.61, 15.908], [6.182, 5.987, 19.1], [8.762, 0.931, 21.69], [5.381, 7.788, 13.488], [3.031, 7.659, 14.955], [7.29, 5.973, 21.048], [3.485, 2.806, 19.573]]}, "run_times": ["melt and quench of 2 cells with the learned potential PET-MAD, 64 runs (176 atoms): 2,322 to 5,152 s each on 4 vCPUs (AMD EPYC, Intel Xeon).", "r²SCAN relaxation, 127 runs (176 atoms): 468 to 9,899 s each on 16 vCPUs (AMD EPYC, Intel Xeon).", "HSE06 single point, 4 runs (176 atoms): 691 to 1,403 s each on 16 vCPUs (AMD EPYC, Intel Xeon)."]}